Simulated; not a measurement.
{"formula": "CaZnOSe", "space_group": "Pca2_1", "property": "relaxed structure and formation energy", "method": {"name": "r²SCAN", "program": "dft", "known_error": "On compounds other than oxides and halides in our tests, it missed measured formation enthalpies by 0.06 eV per atom and volumes by 1.6% on average. Its competing phases and elements may have used any of our builds. Put on one zero, their energies agreed within 0.13 meV per atom in nine of ten, but about one magnetic run in fifty ended in another state."}, "notes": ["A learned potential took the relaxation's first steps, and DFT finished it. No distortion of lower symmetry was looked for, except any that an order of spins or orbitals brings, so the crystal may be unstable against one.", "The hull is built from a list of measured and predicted phases of these elements, in the same method. Most of those were relaxed by a learned potential and then loosely by DFT, which in a few left the potential's cell as it was.", "Our list of phases has no other structure of this formula, so none was compared.", "The gap in r²SCAN is typically 20 to 30% too narrow, by our tests."], "structure": {"cell": {"a": 6.797, "b": 7.148, "c": 6.52}, "sites": [["Ca", "4a", 0.1279, 0.0867, 0], ["Zn", "4a", 0.0519, 0.6439, 0.1051], ["O", "4a", 0.077, 0.1182, 0.659], ["Se", "4a", 0.1027, 0.6408, 0.7285]], "relaxed_in": "r²SCAN", "before_relaxation": {"source": "a calculated one from the Open Quantum Materials Database", "space_group": "Pca2_1", "cell": {"a": 6.803, "b": 7.252, "c": 6.5}, "sites": [["Ca", "4a", 0.1295, 0.0863, 0], ["Zn", "4a", 0.0538, 0.6452, 0.102], ["O", "4a", 0.075, 0.1156, 0.6586], ["Se", "4a", 0.0981, 0.6407, 0.7205]]}}, "values": {"formation_energy_eV_per_atom": -1.919, "energy_above_hull_meV_per_atom": 116, "cohesive_energy_eV_per_atom": 4.15, "band_gap_eV": 2.52, "gap_is_direct": false, "least_direct_gap_eV": 2.53, "density_g_per_cm3": 4.2, "volume_Å3_per_atom": 19.8, "magnetic_order": "none", "dimensions_of_bonding": 3, "is_polar": true, "nearest_neighbours_Å": {"Zn–O": 1.94, "Ca–O": 2.26, "Zn–Se": 2.43}, "neighbours": {"Ca": "3 O (1 at 2.26 and 2 at 2.27 Å) and 1 Se at 2.91 Å [CaO₃Se, with angles of 82 to 125°; 1 more Se at 3.65 Å]", "Zn": "1 O at 1.94 Å and 3 Se (1 at 2.43 and 2 at 2.48 Å) [ZnOSe₃ tetrahedron, angles 101 to 119°]", "O": "1 Zn at 1.94 Å and 3 Ca (1 at 2.26 and 2 at 2.27 Å)", "Se": "3 Zn (1 at 2.43 and 2 at 2.48 Å) and 1 Ca at 2.91 Å"}, "shortest_distances_of_other_pairs_Å": {"Ca–Zn": 3.28, "Ca–Ca": 3.62, "Zn–Zn": 3.92}, "lowest_mixture_of_other_formulas": [{"formula": "CaO", "space_group": "Fm-3m", "share_of_atoms": 0.5, "formation_energy_eV_per_atom": -3.219, "structure_is_from": "the Materials Project"}, {"formula": "ZnSe", "space_group": "F-43m", "share_of_atoms": 0.5, "formation_energy_eV_per_atom": -0.851, "structure_is_from": "the Materials Project"}], "energy_above_that_mixture_meV_per_atom": 116}, "notes_on_the_results": {"notes": ["Through its 3 O and 1 Se, Ca shares corners with 6 Ca (Ca–O–Ca 106 to 119°) and 6 Zn. Through its 1 O and 3 Se, Zn shares corners with 6 Ca and 6 Zn (Zn–Se–Zn 106 to 117°).", "The formation energy is relative to fcc Ca, hcp Zn, O₂ molecules and trigonal Se.", "No moments survive from a start with parallel spins.", "The band gap is indirect, from the zone-boundary point k = (0, 0.5, 0) to Γ. The least direct gap lies at Γ. Here k is in the reciprocal axes of the conventional cell."]}, "run_times": {"relaxation_and_ground_state": ["The learned potential PET-MAD, first guess at the structure, which DFT may not use (16 atoms): 14 s on 4 vCPUs (AMD EPYC).", "r²SCAN single point, 2 runs (16 atoms): 42 s (36 k-points, spin-polarised) and 63 s (128 k-points) on 4 vCPUs (Intel Xeon).", "r²SCAN relaxation (16 atoms, 36 k-points, 5 steps): 35 s on 4 vCPUs (Intel Xeon).", "r²SCAN single point with band energies (16 atoms, 36 k-points, bands at 72 k-points): 27 s on 16 vCPUs (Intel Xeon).", "r²SCAN single point with band energies (16 atoms, 36 k-points, bands at 14 k-points): 39 s on 4 vCPUs (Intel Xeon).", "Together these used 20 vCPU-minutes."]}}